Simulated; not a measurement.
{"formula": "Bi2FeGaO6", "space_group": "P1", "property": "surface energy and band edges", "of": {"face": "(0 0 1)", "terminations": ["O, with Fe at 0.34 Å beneath it as cut", "2 O, with Bi at 0.83 Å beneath it as cut"]}, "method": {"name": "r²SCAN+U (U = 2.5 eV on Fe) on a slab", "program": "dft"}, "notes": ["The slab's two sides differ, so its energy and stress are their means, and any pair of numbers is in the order of the terminations.", "With a U, the d or f electrons at a face may have several states, and no other was sought.", "The slab is bare and stoichiometric. A learned potential (PET-OMat) chose its cut.", "The values leave out spin–orbit coupling.", "The remaining notes are on the crystal's structure and ground state.", "In our tests on oxides, the gap in r²SCAN with a U missed measured ones by 0.5 eV on average, and was about as often too wide as too narrow.", "With spin–orbit coupling a gap in r²SCAN+U is usually too narrow, so it needn't be nearer the real one than the gap without.", "r²SCAN+U can choose the wrong magnetic order, or give one to a crystal that really has none."], "caution": "Some of these results are doubtful; see the notes after them.", "structure": {"cell": {"a": 3.812, "b": 5.996, "c": 6.049, "alpha": 75.39, "beta": 87.4, "gamma": 87.63}, "sites": [["Bi", "1a", 0, 0, 0], ["Bi", "1a", -0.0485, 0.5078, 0.5097], ["Fe", "1a", 0.5426, 0.5333, 0.0449], ["Ga", "1a", 0.5436, 0.0289, 0.5475], ["O", "1a", 0.0449, 0.0831, 0.6183], ["O", "1a", 0.0405, 0.6066, 0.1032], ["O", "1a", 0.5599, 0.3389, 0.3614], ["O", "1a", 0.5432, 0.8669, 0.8722], ["O", "1a", 0.5854, 0.8196, 0.3733], ["O", "1a", 0.592, 0.3549, 0.8374]], "relaxed_in": "r²SCAN+U (U = 2.5 eV on Fe)", "starting_structure": "a calculated one from the Materials Project", "slab": {"atoms": 60, "thickness_A": 17.5, "surface_cell": {"a": 6.97, "b": 7.24, "gamma": 64.9}}}, "values": {"mean_surface_energy_J_per_m2": null, "ionisation_energy_eV": null, "electron_affinity_eV": null}, "ground_state": {"method": "r²SCAN+U", "program": "dft", "energy_above_hull_meV_per_atom": 20, "magnetic_order": "antiferromagnetic"}, "notes_on_the_results": {"notes": ["As cut, the slab has an electric field inside, from a polar cut or from charge that passes between its sides, and it wasn't relaxed. Another termination of this face needn't have one. Such a field tilts a slab's levels, and makes its energy depend on its thickness. So its figures are unreliable, and none is given as a value.", "The cut breaks 4.4 Bi–O (2.39 Å) and 4.4 Fe–O (1.98 Å) bonds per nm², besides 4.4 Bi–O (2.71 Å) contacts, for the two new faces together."], "on_the_method": {"known_error": "None applies, since it gives no value."}}, "run_times": {"this_property": ["The learned potential PET-OMat, first guess at the structure, which DFT may not use (20 atoms): 10 s on 4 vCPUs (AMD EPYC).", "The learned potential PET-OMat, screening and relaxations of candidate slabs, 6 runs (at most 96 atoms): from 1.7 min (1 face) to 6.5 min (12 faces) on 16 vCPUs (AMD EPYC), summing to 19 min.", "r²SCAN+U single point, 26 runs (spin-polarised): from 9 s (20 atoms, 36 k-points) to 20 min (60 atoms, 64 k-points, cell with vacuum) on 16 vCPUs, summing to 2.9 h.", "r²SCAN+U single point, 4 runs (spin-polarised, cell with vacuum): from 36 min (100 atoms, 48 k-points) to 90 min (120 atoms, 40 k-points) on 32 vCPUs (Intel Xeon), summing to 3.5 h.", "r²SCAN+U single point with band energies (20 atoms, 3×3×3 k-mesh, bands at 1 k-point, spin-polarised): 14 s on 16 vCPUs (Intel Xeon).", "HSE06 single point with band energies (20 atoms, 3×3×3 k-mesh, bands at 2 k-points, spin-polarised): 84 s on 16 vCPUs (Intel Xeon).", "Together these used 166 vCPU-hours.", "These runs were for 10 cuts of its faces together."]}}